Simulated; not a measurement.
{"material": "amorphous Al₅₁B₄₉ oxide", "family": "silicate glasses and oxynitrides", "design": {"base": "Al", "second": "B", "second_percent": 49, "third": null, "third_percent": 0, "fourth": null, "fourth_percent": 0, "nitrogen": 0}, "nominal_atomic_percent": {"Al": 20.4, "B": 19.6, "O": 60.0}, "method": "One cell of this glass, which learned potentials quenched from the melt and DFT then relaxed. One cell's values scatter about the glass's. Springs kept the hot anions from pairing. So fast a quench leaves more disorder than a real glass has, and the composition may really crystallise or unmix. VASP then calculated the cells in r²SCAN+rVV10 at one k-point, without spin. A learned potential proposes how the ions follow a strain or a field, and directions in which it slides are pinned. That can leave one cell's modulus a fifth too high. The moduli are Voigt's averages, an upper bound. Neighbours are counted within 1.32 times the cation's usual distance to its three nearest anions, and their means are over the cations. The mean bond length averages each kind of bond's median. The formation energy is from the elements' crystals and molecules, with no correction. The electrons' responses are plain r²SCAN's. The spectrum is of independent electrons on a finer mesh, with the empty bands raised by HSE06's shift. Tauc's line is fitted where α is 30,000 to 200,000 per cm, and no gap is given where it ends well below the cells' lowest transitions. The index is at 633 nm, from ε∞ in a finite field, with that spectrum's dispersion.", "check_against_measurements": {"summary": "Against measurements on dense films and bulk glasses of oxides and oxynitrides, this method's mean error, and its root-mean-square error in a change, were: density 1% low and 5% (45 cases); Young's modulus 18% low and 21% (29 cases); index 1% high and 3% (34 cases); dielectric constant κ 3% low and 37% (76 cases); Tauc gap 13% low and 23% (31 cases, and 1 with no value). Over amorphous materials of all sorts, they were 1% high and 2% for 50 bond lengths, and 1% high and 13% for 53 coordination numbers. No formation energy or thermal conductivity was compared.", "properties": {"density": {"bar": "met", "least_change_taken_as_resolved": "12%"}, "Young's modulus": {"bar": "missed, with an error in a change of 21% (23% among films), against a bar of 11% and 64% for predicting no change", "least_change_taken_as_resolved": "26%"}, "refractive index": {"bar": "missed, with an error in a change of 4.1% among films, against a bar of 3.5% and 19% for predicting no change", "least_change_taken_as_resolved": "7%"}, "dielectric constant κ": {"bar": "missed, with an error in a change of 37% (45% among films), against a bar of 15% and 90% for predicting no change", "least_change_taken_as_resolved": "57%"}, "Tauc gap": {"bar": "missed, with an error in a change of 23%, against a bar of 9% and 39% for predicting no change", "least_change_taken_as_resolved": "26%"}, "mean bond length": {"bar": "missed, with an error in a change of 2.7% among films, against a bar of 2% and 22% for predicting no change", "least_change_taken_as_resolved": "4%"}, "mean coordination number": {"bar": "missed, with an error in a change of 13% (15% among films), against a bar of 10% and 69% for predicting no change", "least_change_taken_as_resolved": "17%"}}}, "atoms_in_the_cell": {"Al": 21, "B": 19, "O": 60}, "density_g_per_cm3": 2.514, "youngs_modulus_gpa": 86.887, "mean_coordination": 3.825, "mean_bond_length_angstrom": 1.64, "formation_energy_ev_per_atom": -2.876, "static_dielectric_constant": 5.71, "refractive_index": 1.574, "tauc_gap_ev": 6.61, "bulk_modulus_gpa": 70.364, "shear_modulus_gpa": 33.568, "electronic_dielectric_constant": 2.446, "hse06_gap_between_levels_at_gamma_ev": 5.721, "failures": [], "structure_from_the_learned_potential": {"cubic_cell_side_angstrom": 10.466, "positions_angstrom": {"Al": [[6.948, 3.708, 4.099], [1.258, 4.753, 4.853], [3.231, 2.705, 6.64], [8.829, 2.205, 9.477], [6.668, 3.247, 7.25], [9.486, 8.133, 8.881], [7.82, 4.211, 1.238], [1.784, 1.871, 9.514], [4.628, 5.742, 2.937], [2.123, 4.139, 1.651], [9.998, 4.35, 2.854], [4.169, 2.623, 3.101], [3.395, 10.065, 6.252], [0.108, 10.443, 5.536], [1.837, 8.778, 7.871], [6.372, 6.145, 5.404], [8.996, 5.112, 6.065], [4.309, 9.892, 9.448], [5.579, 0.965, 5.108], [8.475, 10.106, 0.839], [6.192, 1.445, 0.587]], "B": [[9.939, 5.4, 8.878], [5.839, 9.81, 2.495], [6.016, 4.369, 10.019], [4.15, 7.791, 4.73], [7.151, 6.796, 0.2], [8.382, 7.91, 6.352], [4.487, 4.87, 7.004], [8.812, 6.884, 2.017], [0.754, 9.953, 10.13], [3.873, 1.846, 0.55], [4.581, 8.046, 1.238], [2.244, 6.073, 7.043], [8.175, 1.367, 6.753], [6.867, 8.826, 9.426], [3.886, 5.598, 0.361], [10.358, 3.682, 10.439], [9.393, 8.943, 3.312], [1.799, 2.125, 4.403], [6.117, 8.902, 5.874]], "O": [[3.812, 6.634, 4.144], [3.14, 4.965, 7.205], [8.697, 9.787, 2.538], [2.748, 2.596, 0.445], [3.436, 9.553, 7.986], [7.402, 8.861, 6.289], [1.923, 0.177, 9.99], [6.011, 9.738, 9.025], [0.599, 8.904, 9.159], [4.675, 4.853, 10.039], [5.804, 10.452, 3.663], [6.927, 1.647, 6.134], [8.888, 3.677, 10.438], [5.199, 8.566, 2.35], [9.184, 0.616, 6.43], [9.432, 8.075, 7.143], [2.462, 2.153, 8.01], [6.517, 7.51, 9.7], [5.355, 9.948, 6.18], [8.223, 9.138, 9.646], [0.395, 4.709, 9.627], [9.381, 6.523, 9.42], [4.025, 8.701, 0.238], [2.254, 7.104, 7.873], [5.343, 5.854, 6.761], [6.531, 4.004, 8.797], [5.605, 7.82, 5.132], [2.598, 5.453, 0.582], [4.633, 1.724, 1.68], [0.107, 2.319, 9.703], [7.891, 1.175, 0.03], [6.9, 5.463, 0.332], [9.496, 7.573, 2.933], [6.34, 3.289, 0.633], [7.866, 7.451, 1.185], [2.14, 3.259, 5.289], [8.09, 6.667, 5.734], [4.565, 6.594, 1.315], [5.584, 2.592, 4.138], [6.171, 5.337, 3.793], [2.548, 2.051, 3.283], [4.565, 1.176, 9.997], [10.217, 10.206, 0.476], [0.771, 1.37, 4.716], [9.577, 4.943, 7.638], [9.932, 4.524, 4.713], [6.465, 10.3, 1.357], [7.398, 4.232, 5.802], [3.846, 1.265, 5.723], [9.958, 9.223, 4.492], [0.382, 3.609, 1.333], [1.392, 5.982, 6.005], [1.49, 9.87, 6.514], [3.362, 8.776, 5.054], [9.005, 5.528, 1.933], [1.295, 4.81, 3.127], [8.183, 2.258, 7.847], [4.866, 3.517, 6.829], [3.844, 4.241, 2.54], [8.189, 3.474, 2.869]]}}, "structure_relaxed_by_dft": {"cubic_cell_side_angstrom": 10.459, "positions_angstrom": {"Al": [[6.95, 3.695, 4.096], [1.255, 4.753, 4.849], [3.228, 2.716, 6.629], [8.828, 2.205, 9.464], [6.669, 3.251, 7.237], [9.488, 8.136, 8.882], [7.81, 4.197, 1.232], [1.792, 1.878, 9.505], [4.633, 5.728, 2.929], [2.125, 4.136, 1.648], [9.989, 4.337, 2.851], [4.159, 2.614, 3.106], [3.39, 10.061, 6.246], [0.105, 10.426, 5.543], [1.834, 8.77, 7.87], [6.377, 6.151, 5.39], [8.993, 5.115, 6.061], [4.308, 9.886, 9.436], [5.573, 0.97, 5.11], [8.459, 10.111, 0.848], [6.187, 1.443, 0.585]], "B": [[9.928, 5.404, 8.878], [5.847, 9.806, 2.507], [6.008, 4.37, 10.002], [4.145, 7.786, 4.72], [7.146, 6.785, 0.18], [8.389, 7.916, 6.344], [4.493, 4.871, 6.998], [8.79, 6.874, 2.017], [0.754, 9.959, 10.138], [3.871, 1.846, 0.552], [4.578, 8.044, 1.245], [2.237, 6.067, 7.05], [8.173, 1.359, 6.749], [6.867, 8.823, 9.4], [3.879, 5.602, 0.353], [10.356, 3.683, 10.424], [9.372, 8.93, 3.329], [1.786, 2.112, 4.397], [6.11, 8.902, 5.874]], "O": [[3.816, 6.622, 4.132], [3.145, 4.96, 7.205], [8.698, 9.786, 2.545], [2.751, 2.61, 0.441], [3.429, 9.548, 7.98], [7.397, 8.86, 6.293], [1.928, 0.19, 10.005], [6.005, 9.732, 9.003], [0.6, 8.917, 9.154], [4.663, 4.851, 10.023], [5.823, 10.447, 3.676], [6.931, 1.647, 6.117], [8.883, 3.679, 10.419], [5.192, 8.568, 2.361], [9.187, 0.604, 6.445], [9.435, 8.069, 7.146], [2.482, 2.151, 8.008], [6.526, 7.496, 9.657], [5.344, 9.947, 6.186], [8.221, 9.137, 9.643], [0.406, 4.711, 9.613], [9.372, 6.528, 9.43], [4.034, 8.703, 0.238], [2.242, 7.095, 7.89], [5.351, 5.855, 6.748], [6.52, 4.0, 8.78], [5.602, 7.817, 5.125], [2.593, 5.458, 0.591], [4.626, 1.712, 1.688], [0.112, 2.316, 9.677], [7.883, 1.181, 0.025], [6.895, 5.452, 0.319], [9.469, 7.558, 2.945], [6.329, 3.28, 0.632], [7.843, 7.443, 1.181], [2.128, 3.254, 5.287], [8.09, 6.667, 5.725], [4.568, 6.591, 1.312], [5.577, 2.596, 4.137], [6.18, 5.331, 3.78], [2.535, 2.047, 3.275], [4.568, 1.173, 9.989], [10.202, 10.204, 0.486], [0.76, 1.356, 4.717], [9.552, 4.946, 7.64], [9.921, 4.52, 4.707], [6.477, 10.293, 1.362], [7.394, 4.236, 5.794], [3.833, 1.27, 5.707], [9.919, 9.196, 4.525], [0.383, 3.604, 1.326], [1.386, 5.977, 6.008], [1.488, 9.858, 6.512], [3.357, 8.776, 5.044], [8.99, 5.517, 1.93], [1.296, 4.794, 3.124], [8.174, 2.258, 7.84], [4.87, 3.512, 6.813], [3.847, 4.23, 2.532], [8.188, 3.459, 2.863]]}}, "run_times": ["melt and quench on the learned potential PET-MAD-S 1.6, 6 runs (100 atoms): 5,063 to 7,289 s each on 4 vCPUs (AMD EPYC, Intel Xeon).", "r²SCAN+rVV10 relaxation in VASP, 6 runs (100 atoms): 172 to 395 s each on 16 vCPUs (AMD EPYC, Intel Xeon).", "r²SCAN response to a field in VASP, 4 runs (100 atoms): 541 to 691 s each on 16 vCPUs (Intel Xeon).", "r²SCAN+rVV10 force constants in VASP, 4 runs (100 atoms): 383 to 854 s each on 16 vCPUs (AMD EPYC, Intel Xeon).", "r²SCAN+rVV10 elastic constants in VASP, 5 runs (100 atoms): 502 to 876 s each on 16 vCPUs (AMD EPYC, Intel Xeon).", "HSE06 levels in VASP, 4 runs (100 atoms): 81 to 134 s each on 16 vCPUs (AMD EPYC, Intel Xeon).", "r²SCAN optical spectrum in VASP, 4 runs (100 atoms): 277 to 333 s each on 16 vCPUs (AMD EPYC, Intel Xeon).", "r²SCAN+rVV10 elastic constants in VASP, with no result: 786 s on 16 vCPUs (AMD EPYC)."]}